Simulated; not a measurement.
{"formula": "LaPdBr", "space_group": "P-3m1", "property": "Bader charges", "method": {"name": "r²SCAN+rVV10, with Bader's analysis of the density", "program": "our DFT code", "known_error": "In our tests on over 100 crystals, our DFT code's and VASP's mean charges of an element differed by 0.01 e in the median, and by about 0.3 e at most, in perchlorates, where our DFT code's match a calculation with all the electrons."}, "notes": ["A Bader charge is not an oxidation state: in a salt it's usually smaller, and in an alloy it also counts how the atoms share the space.", "Our own script averages the atoms' charges, and gives any maximum of the density on a bond between two like atoms of a non-metal or metalloid to those atoms."], "caution": "The crystal's structure or ground state is in some doubt; see the notes after the results.", "values": {"mean_charges_e": {"La": 1.72, "Pd": -0.99, "Br": -0.73}, "mean_basin_volumes_Å3": {"La": 22.4, "Pd": 24.5, "Br": 40.4}}, "structure": {"cell": {"a": 4.351, "c": 10.701}, "sites": [["La", "2c", 0, 0, 0.1861], ["Pd", "2d", "1/3", "2/3", 0.0405], ["Br", "2d", "1/3", "2/3", 0.6403]], "relaxed_in": "r²SCAN+rVV10", "starting_structure": "a calculated one from the Alexandria database"}, "ground_state": {"method": "r²SCAN+rVV10", "program": "our DFT code", "energy_above_hull_meV_per_atom": 55, "magnetic_order": "none"}, "notes_on_the_results": {"notes": ["The remaining notes are on the crystal's structure and ground state.", "In our tests on compounds of Rh, Ir, Pd, Pt or Au with oxygen or a halogen, so narrow a gap in r²SCAN+rVV10 was typically 45 to 65% narrower than HSE06's, which may itself be too wide."]}, "run_times": {"this_property": ["Our DFT code, r²SCAN+rVV10 single point with Bader charges (6 atoms, 243 k-points): 11 s on 4 vCPUs (AMD EPYC)."]}}